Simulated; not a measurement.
{"formula": "BaAsSe2", "space_group": "C2", "property": "piezoelectric response", "method": {"name": "r²SCAN+rVV10, from the Berry phases and stresses of strained cells, the Born charges and the vibrations at Γ, at 0 K, with the response to a field in r²SCAN", "program": "dft", "known_error": "In our tests of r²SCAN on three crystals like wurtzite, d₃₃ was 2 to 20% from the measured one, and a soft crystal's coefficients, or those whose electrons' and atoms' parts largely cancel, can be much further off."}, "notes": ["The coefficients are the independent ones of one domain, in Voigt's notation, with x along a and y in the plane of a and b. e is for a held strain, and d for a free crystal. Both change sign in the inverted crystal.", "The remaining notes are on the crystal's structure and ground state.", "The gap in r²SCAN+rVV10 is typically 20 to 30% too narrow, by our tests."], "caution": "Some of these results are doubtful; see the notes after them.", "values": {"largest_longitudinal_e_C_per_m2": 0.26, "largest_longitudinal_d_pC_per_N": null, "largest_shear_d_pC_per_N": null, "size_of_hydrostatic_d_pC_per_N": 2.2, "largest_longitudinal_g_mV_m_per_N": null, "largest_thickness_coupling_k2_percent": 1.5, "largest_shear_thickness_coupling_k2_percent": null, "largest_clamped_film_e31f_C_per_m2": 0.46, "largest_harvesting_figure_GPa": 1.6, "e_C_per_m2": {"e14": 0.03, "e16": -0.13, "e21": 0.01, "e22": -0.07, "e23": -0.15, "e25": 0.09, "e34": -0.23, "e36": 0.0}, "d_pC_per_N": null, "elastic_constants_GPa": {"C11": 67.0, "C12": 12.6, "C13": 20.0, "C22": 72.0, "C23": 11.6, "C33": 58.5, "C44": 6.0, "C55": 14.9, "C66": 2.0, "C15": -4.7, "C25": -1.6, "C35": 3.2, "C46": 0.6}}, "structure": {"cell": {"a": 12.463, "b": 6.481, "c": 6.125, "beta": 91.24}, "sites": [["Ba", "4c", 0.1818, 0, 0.2499], ["As", "4c", 0.0172, 0.5357, 0.6987], ["Se", "4c", 0.0799, 0.879, 0.7483], ["Se", "4c", 0.1743, 0.5029, 0.2437]], "relaxed_in": "r²SCAN+rVV10", "starting_structure": "a calculated one from the Alexandria database"}, "ground_state": {"method": "r²SCAN+rVV10", "program": "dft", "energy_above_hull_meV_per_atom": 77, "magnetic_order": "none"}, "notes_on_the_results": {"notes": ["Strain coefficients, for a free crystal, as calculated but too unsure to count: d₁₄ = 12.6, d₁₆ = −70.9, d₂₁ = 1.7, d₂₂ = −0.5, d₂₃ = −3.4, d₂₅ = 7.2, d₃₄ = −39.8 and d₃₆ = 13.5 pC/N.", "The longitudinal e is largest in size along (x, y, z) = (−0.24, 0.61, 0.75), at −0.26 C/m². Of that, +0.01 comes from the electrons with the atoms held, and −0.27 from the atoms' shifts, to which the vibration at 67 cm⁻¹ (62% Ba, 26% Se and 12% As, by kinetic energy) gives −0.16.", "A plate's most nearly longitudinal thickness vibration has a coupling k² of up to 1.5%, with the plate's normal along (x, y, z) = (−0.22, 0.63, 0.75). Along it, the static permittivity with the cell held is 12.0, and the stiffness against stretching is 42 GPa. A shear thickness vibration's k² is too unsure to count as a result, since a small error in the forces would change it by more than a quarter.", "In a film that its substrate holds in the plane, the transverse coefficient e₃₁,f, which is the charge on its faces for a stretch in the plane, is up to 0.46 C/m² in size, with the film's normal along (x, y, z) = (−0.83, 0.20, 0.52). With that normal, e₃₁,f is +0.46 C/m² for a stretch along (x, y, z) = (0.15, 0.98, −0.14), against +0.05 for one across that. Of the +0.46, −0.38 comes from the electrons with the atoms held, and +0.84 from the atoms' shifts, to which the vibration at 67 cm⁻¹ (62% Ba, 26% Se and 12% As, by kinetic energy) gives +0.78. The harvesting figure e₃₁,f²/ε is up to 1.6 GPa, with the normal along (x, y, z) = (−0.21, 0.30, 0.93), where e₃₁,f is 0.43 C/m² in size and the film's relative permittivity is 12.7.", "The strain coefficients d are too unsure to count one by one, since together they would change by more than a quarter with C₁₁, C₂₂, … C₆₆ each 1 GPa stiffer and the vibrations stiffer by their likely error. Most of that change comes from the elastic constants. So stiffened, the largest longitudinal d would be 15.4 pC/N, a plate's largest voltage coefficient g would be 126 mV m/N and the largest shear coefficient would be 36.7 pC/N. The hydrostatic coefficient, which is the polarisation that an equal pressure on all sides gives, is less sensitive, and is 2.2 pC/N in size. For a field along the polar axis, in whichever sense gives the larger result, the least of the three principal strain coefficients is −3.6 pC/N.", "Those oversensitive figures came out as follows: the shear k² 8.2%, the largest longitudinal d 29.9 pC/N, a plate's largest g 205.9 mV m/N and the largest shear coefficient 75.7 pC/N."]}, "run_times": {"this_property": ["r²SCAN+rVV10 finite-difference Γ-point phonons with their ground state (8 atoms, 72 k-points): 74 s on 16 vCPUs (AMD EPYC).", "r²SCAN DFPT permittivity and Born charges with their ground state (8 atoms, 72 k-points, 8×8×8 k-mesh for the density and further k-points of its own for the field's response): 2.8 min on 16 vCPUs (AMD EPYC).", "r²SCAN+rVV10 single point with Berry-phase polarisation, 5 runs (8 atoms, 150 k-points): 24 to 38 s each on 4 vCPUs (Intel Xeon), summing to 2.2 min.", "r²SCAN+rVV10 single point with Berry-phase polarisation, 4 runs (8 atoms, 150 k-points): 16 to 21 s each on 16 vCPUs (Intel Xeon), summing to 71 s.", "Together these used 92 vCPU-minutes."]}}